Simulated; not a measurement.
{"formula": "Li2CuPuCl8", "space_group": "P-1", "property": "Bader charges", "method": {"name": "r²SCAN+U+rVV10 (U = 3 eV on Cu), with Bader's analysis of the density", "program": "our DFT code", "known_error": "In our tests on over 100 crystals, our DFT code's and VASP's mean charges of an element differed by 0.01 e in the median, and by about 0.3 e at most, in perchlorates, where our DFT code's match a calculation with all the electrons."}, "notes": ["Sites are numbered by element in the order of the structure's list, and are given only where an element's atoms differ by 0.05 e or more.", "A Bader charge is not an oxidation state: in a salt it's usually smaller, and in an alloy it also counts how the atoms share the space.", "Our own script averages the atoms' charges, and gives any maximum of the density on a bond between two like atoms of a non-metal or metalloid to those atoms.", "The values leave out spin–orbit coupling.", "The remaining notes are on the crystal's structure and ground state.", "A partly filled 5f shell has several states in r²SCAN, and a calculation can end in one that is up to 0.1 eV per atom above the lowest, with another gap and another ranking of the magnetic orders.", "r²SCAN puts the filled 5f levels of plutonium too high and the empty ones too low, so the real gap may be much wider than r²SCAN's, as it was by 1.5 to 2 eV in our tests of three dioxides.", "r²SCAN+U+rVV10 can choose the wrong magnetic order, or give one to a crystal that really has none."], "caution": "The crystal's structure or ground state is in some doubt; see the notes after the results.", "values": {"mean_charges_e": {"Li": 0.92, "Cu": 1.03, "Pu": 2.26, "Cl": -0.64}, "charges_of_unlike_sites_e": {"Cl1": -0.57, "Cl2": -0.63, "Cl3": -0.69, "Cl4": -0.67}, "mean_basin_volumes_Å3": {"Li": 3.8, "Cu": 11.1, "Pu": 17.8, "Cl": 29.7}}, "structure": {"cell": {"a": 5.955, "b": 6.261, "c": 7.429, "alpha": 87.39, "beta": 88.36, "gamma": 82.53}, "sites": [["Li", "2i", 0.4814, 0.4779, 0.2313], ["Cu", "1a", 0, 0, 0], ["Pu", "1b", 0, 0, 0.5], ["Cl", "2i", 0.2091, 0.1545, 0.7666], ["Cl", "2i", 0.2552, 0.1676, 0.2619], ["Cl", "2i", 0.2557, 0.6908, 0.0005], ["Cl", "2i", 0.2624, 0.6398, 0.5056]], "relaxed_in": "r²SCAN+U+rVV10 (U = 3 eV on Cu)", "starting_structure": "a calculated one from the Alexandria database"}, "ground_state": {"method": "r²SCAN+U+rVV10", "program": "our DFT code", "energy_above_hull_meV_per_atom": 61, "magnetic_order": "antiferromagnetic"}, "notes_on_the_results": {"notes": ["The remaining notes are on the crystal's structure and ground state.", "The ground state's moments on plutonium are the spins alone, without the orbital moments that spin–orbit coupling brings. The real moments on plutonium, and their order, may be quite different, or they may vanish."]}, "run_times": {"this_property": ["Our DFT code, r²SCAN+U+rVV10 single point with Bader charges (24 atoms, 72 k-points, spin-polarised): 3.5 min on 16 vCPUs (Intel Xeon)."]}}